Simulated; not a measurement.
{"formula": "MgFe4As12", "space_group": "Im-3", "property": "magnetic ground state among collinear orders", "method": {"name": "r²SCAN", "program": "dft", "known_error": "On metals of V to Ni other than oxides and halides in our tests, it told rightly whether a magnet has a net moment or is an antiferromagnet in 82 of 96, made strong magnets' net moments 14% too large on average, and gave moments to 13 of 22 that have no magnetic order. Its competing phases and elements may have used any of our builds. Put on one zero, their energies agreed within 0.13 meV per atom in nine of ten, but about one magnetic run in fifty ended in another state."}, "notes": ["The moments are spins alone, and a site's is that within a sphere whose radius is about 0.4 of its atom's shortest bond.", "r²SCAN puts the magnetic metals Cr, Fe and Co too low in energy beside many of their compounds, so one that has been made can seem unstable, most of all where that element is among its competing phases.", "Plain r²SCAN's moments in the antiferromagnetic metals that we tested were about right where the measured ones are large, but 1 to 2 μB too high where those are about 2 μB or less. Plain r²SCAN also gives moments, small or large, to many metals that have no magnetic order."], "caution": "Some of these results are doubtful; see the notes after them.", "values": {"magnetic_order": "antiferromagnetic", "kind_of_order_is_decided_in_this_method": true, "net_moment_μB_per_formula_unit": 0.0, "site_moments_μB": {"Fe": [1.13, -1.13]}, "list_of_orders": [{"order": "the ground state's order (spins opposed in all of the Fe–Fe pairs at 4.15 Å)", "energy_meV_per_magnetic_atom": -34}, {"order": "spins opposed in 2/3 of the Fe–Fe pairs at 4.15 Å", "energy_meV_per_magnetic_atom": -21}, {"order": "spins opposed in half of the Fe–Fe pairs at 4.15 Å", "energy_meV_per_magnetic_atom": -19.3}, {"order": "spins opposed in 1/3 of the Fe–Fe pairs at 4.15 Å", "energy_meV_per_magnetic_atom": -18.6}, {"order": "parallel spins (0.9 μB on Fe)", "energy_meV_per_magnetic_atom": 0}]}, "structure": {"cell": {"a": 8.32}, "sites": [["Mg", "2a", 0, 0, 0], ["Fe", "8c", 0.25, 0.25, 0.25], ["As", "24g", 0, 0.1509, 0.342]], "relaxed_in": "r²SCAN", "starting_structure": "a calculated one from the Alexandria database"}, "ground_state": {"method": "r²SCAN", "program": "dft", "energy_above_hull_meV_per_atom": 73}, "notes_on_the_results": {"notes": ["By their coarse meshes of k-points, the list's energies can be several meV off.", "Spins are opposed in all of the Fe–Fe pairs at 4.16 Å and in none at 5.88 Å. The spins form alternating (111) layers, 2.4 Å apart.", "This is the lowest state found from ten collinear starts. The list's distances and energies, per Fe, are from rougher runs with fewer k-points, on the structure relaxed from parallel spins. With the two compared states relaxed and with the full k-points, this state lies 38 meV per Fe below parallel spins. The list leaves out the state without moments, which lies at +115."]}}